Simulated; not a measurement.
{"formula": "Ba3BP3O12", "space_group": "Ibca", "property": "effective masses", "method": {"name": "r²SCAN without spin–orbit coupling or phonons, as the bare bands' conductivity masses, averaged over each edge's carriers at 300 K", "program": "The DFT code and BoltzTraP2 26.3.1", "known_error": "We have no test on bands as narrow as its holes', whose masses depend strongly on the functional, and whose real carriers often hop as small polarons, while in our tests the electrons' masses of 12 semiconductors were 8% off HSE06's."}, "notes": ["A carrier's mass is the harmonic mean over directions.", "The distance to the next band is the least at one k-point, among the states within 0.1 eV of the edge.", "A density-of-states mass gives the effective density of states at 300 K, and can lie under the conductivity mass where a band isn't parabolic.", "Values are capped at 50 mₑ. A heavier mass is only rough, and the interpolation's noise can make it far too light.", "Coordinates of k are in the reciprocal axes of the conventional cell.", "The remaining notes are on the crystal's structure and ground state.", "The gap in r²SCAN is typically 20 to 30% too narrow, by our tests."], "values": {"electron_mass_mₑ": 0.53, "electron_masses_by_direction_mₑ": {"along a": 0.51, "along c": 0.52, "along b": 0.57}, "electron_density_of_states_mass_mₑ": 0.52, "effective_density_of_conduction_states_at_300_K_per_cm3": 9.4e+18, "conduction_bottom_at": "Γ", "distance_to_the_next_conduction_band_eV": 0.39, "hole_mass_mₑ": 12, "hole_masses_by_direction_mₑ": {"along b": 5.1, "along a": 23, "along c": "over 50"}, "hole_density_of_states_mass_mₑ": 10, "effective_density_of_valence_states_at_300_K_per_cm3": 8e+20, "valence_top_at": "zone-boundary point k = (0, 0, 1)", "distance_to_the_next_valence_band_eV": 0.0}, "structure": {"cell": {"a": 7.094, "b": 14.318, "c": 22.33}, "sites": [["Ba", "8d", 0.25, 0.0676, 0], ["Ba", "16f", 0.1496, 0.1133, 0.3238], ["B", "8e", 0, 0.25, 0.0833], ["P", "8d", 0.25, 0.3226, 0], ["P", "16f", 0.1624, 0.1231, 0.1597], ["O", "16f", -0.0014, 0.1645, 0.1177], ["O", "16f", 0.0516, 0.0752, 0.2095], ["O", "16f", 0.0982, 0.1175, 0.4719], ["O", "16f", 0.1714, 0.2502, 0.5463], ["O", "16f", 0.2078, 0.2002, 0.8185], ["O", "16f", 0.2284, 0.0516, 0.878]], "relaxed_in": "r²SCAN", "starting_structure": "a measured one from the Crystallography Open Database"}, "ground_state": {"method": "r²SCAN", "program": "dft", "energy_above_hull_meV_per_atom": 3, "magnetic_order": "none"}, "notes_on_the_results": {"notes": ["Holes, whose edge lies at the zone-boundary point k = (0, 0, 1): 5.12 mₑ along b, 23.2 along a and 180 along c, with a harmonic mean of 12.3. Their density-of-states mass, with all bands and valleys, is 10.0 mₑ. At the edge's own wavevector, the next band lies 0.13 eV lower. Among the states within 0.1 eV of the edge, that vertical distance falls to zero."]}, "run_times": {"this_property": ["r²SCAN single point with band energies, 6 runs (76 atoms, 12 k-points): from 27 s (bands at 5 k-points) to 6.5 min (bands at 320 k-points) on 16 vCPUs (AMD EPYC), summing to 17 min.", "BoltzTraP2, band interpolation and Boltzmann transport (76 atoms, 15 bands, 251 irreducible k-points): 6 s on 4 vCPUs (AMD EPYC).", "Together these used 4.6 vCPU-hours."]}}